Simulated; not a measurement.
{"material": "amorphous SiO₂/largely crystalline HfO₂ with an oxide layer of 75% Ge and 25% Sc", "family": "dipole layers between amorphous silica and largely crystalline hafnia", "design": {"dopant": "Ge", "codopant": "Sc", "share": 25}, "added_cations_1e14_per_cm2": {"Ge": 5.44, "Sc": 1.81}, "method": "Learned potentials made this structure. NEP89 quenched the two films, and PET-MAD relaxed them, and then, with every mass set to 25 u, melted the middle of the stack at 5000 K, held it at 3200 K for 4.5 ps, cooled it to 1400 K in 9 ps and then to 100 K, and relaxed it. r²SCAN at 500 eV (PAW, Γ point, dipole correction) then relaxed it for up to 12 steps, towards 0.12 eV/Å. Atoms tagged 0 stayed where the potentials put them, and those tagged 2 moved as one body. The undoped stacks' and crystalline oxides' values were calculated beforehand in the DFT code, with the same PAW files. A threshold shift is the vacuum step of a blank, which is the same stack with a layer of HfO₂, less this stack's.", "check_against_measurements": "This method missed its check: for six elements, differences between mean shifts were 0.32 V off, where 0.25 was allowed and predicting no change gives 0.44. That supports a large change's direction, and not its size. The other quantities are unchecked. No measured shift was compared for Ge. Measured with Sc alone, in other stacks: −0.05 V for a whole film of its oxide, with fixed charge taken out (Adachi et al., ECS Transactions 11(4), 157, 2007).", "limits": "There is no silicon channel, gate metal or fixed charge, and the layer was put at the interface by hand. The potentials have no explicit long-range electrostatics. PET-MAD's energies favour large dipoles more than r²SCAN's do, so it probably exaggerates differences between layers. The slab's free faces can set its gap. The melt's height is fixed by an assumed volume for each oxide, which the added thickness mostly repeats.", "note": "This is one small glass. Its step scatters from glass to glass by 0.6 to 1.2 V, depending on the layer, so only the mean of many is a prediction. A state's shares are as the DFT code divides it among the atoms, and another division would give other shares.", "zero_of_the_shifts": "The blank only adds HfO₂ to HfO₂, which should shift nothing, yet its vacuum step lies 0.26 ± 0.05 V from that of the stack with no layer, for an unknown cause. So the zero of these shifts is unsure by about that much, and those from the blank were mostly more negative than the measured ones. This layer's mean shift is negative from the blank and positive from the stack with no layer, so the calculation doesn't show which way it moves a threshold.", "threshold_shift_of_all_cells_V": {"mean": -0.176, "standard_error": 0.079, "cells": 125, "mean_from_the_stack_with_no_layer": 0.093}, "r2SCAN": {"vacuum_step_hafnia_less_silica_eV": -1.985, "slab_gap_eV": 3.937, "highest_filled_state_shares": {"Si": 0.0, "O": 0.96, "Hf": 0.01, "Ge": 0.02, "Sc": 0.01}, "lowest_empty_state_shares": {"Si": 0.0, "O": 0.49, "Hf": 0.27, "Ge": 0.21, "Sc": 0.04}, "threshold_shift_V": 0.445, "largest_force_left_eV_per_angstrom": 1.028, "dopants": {"Ge": {"effective_coordination_number": 4.02, "oxygen_bond_angstrom": 1.767, "share_of_its_oxygens_on_Si": 0.26, "share_of_its_oxygens_on_Hf": 0.57}, "Sc": {"effective_coordination_number": 4.97, "oxygen_bond_angstrom": 2.067, "share_of_its_oxygens_on_Si": 0.0, "share_of_its_oxygens_on_Hf": 0.73}}, "Si_O_Si_bridges": 44, "oxygens_on_one_Si": 8, "O_O_bonds": 0}, "structure_from_the_learned_potentials": {"cell_angstrom": [10.5, 10.5, 30.0], "elements": "Si O Si O O O O Si Si Si O Si Si O O O O O Si O O O Si Si O O Si O O Si Si O Si O O O O O Si O O Si O O O O O Si Si O O O O Si Si O O O O O O Si Si O O O O Si O Si O O O Hf Hf O Hf Hf O Hf Hf O O O O O O O O O Hf Hf Hf O O O O O O O Hf Hf Hf Hf O O O O Hf O O O Hf O O Hf O O O O O Hf O O O O O Hf O O O O Hf O Hf Hf Hf Hf O O O O O Hf Ge Ge O O Sc O O Ge O O O O O Ge Ge Sc O O O O O Ge O", "tags": "11111001000011011001110101010110000100111000010100101100000111001011101122211121121121111122211112121112121211111212221211212212111211111211122111111111111111111111111", "positions_angstrom": [[6.379, 6.924, 10.024], [0.237, 0.294, 12.718], [1.854, 4.406, 11.025], [3.666, 1.848, 12.83], [7.218, 0.44, 10.172], [4.228, 0.771, 6.409], [3.615, 0.023, 8.763], [10.121, 6.047, 10.497], [8.544, 1.323, 6.524], [1.654, 8.799, 7.029], [7.317, 7.693, 6.506], [6.32, 3.353, 6.561], [7.915, 6.523, 12.323], [7.459, 3.067, 10.281], [10.498, 6.438, 8.95], [6.832, 5.958, 11.25], [9.182, 7.048, 11.388], [3.289, 8.769, 6.86], [4.272, 9.977, 7.378], [6.644, 8.457, 10.484], [1.607, 3.304, 12.185], [8.372, 5.513, 13.481], [1.027, 1.058, 6.24], [6.009, 3.079, 9.601], [3.034, 5.487, 8.426], [5.021, 2.262, 10.589], [7.544, 6.204, 7.148], [1.011, 5.771, 11.276], [8.376, 9.32, 8.389], [5.042, 1.565, 12.057], [8.874, 3.182, 11.023], [3.107, 3.1, 7.535], [0.102, 6.146, 7.37], [7.594, 2.522, 5.976], [7.888, 10.376, 6.109], [10.012, 2.105, 10.648], [9.104, 5.886, 6.841], [1.35, 9.315, 8.57], [2.465, 2.722, 13.448], [9.733, 10.208, 10.292], [9.366, 4.624, 10.547], [2.081, 4.222, 8.07], [1.308, 1.248, 7.846], [0.946, 4.78, 7.063], [2.177, 1.953, 5.462], [1.638, 1.771, 14.467], [8.712, 1.345, 8.169], [6.652, 9.868, 11.255], [7.343, 9.203, 7.109], [6.665, 4.953, 6.568], [6.202, 2.161, 13.031], [1.139, 9.95, 5.982], [5.237, 10.467, 11.778], [4.088, 5.476, 9.659], [8.544, 0.18, 9.293], [5.803, 9.532, 7.501], [6.145, 2.661, 8.039], [0.892, 7.412, 6.72], [7.179, 6.339, 8.727], [8.792, 2.89, 12.609], [1.514, 3.774, 9.544], [0.182, 0.706, 11.151], [2.012, 0.276, 8.957], [4.918, 3.121, 5.724], [3.391, 4.923, 11.017], [10.025, 1.533, 5.88], [1.674, 0.669, 10.479], [7.455, 8.988, 13.875], [5.346, 4.524, 9.408], [3.613, 2.255, 6.235], [4.77, 6.928, 9.789], [7.015, 7.601, 13.159], [2.07, 9.801, 22.689], [9.076, 8.13, 23.82], [0.337, 5.693, 22.211], [7.456, 9.153, 20.286], [9.104, 2.74, 21.541], [0.308, 0.468, 19.483], [9.086, 4.704, 22.717], [7.464, 5.156, 18.964], [5.588, 8.18, 20.124], [7.327, 6.885, 23.947], [6.77, 6.992, 16.043], [7.263, 1.289, 21.402], [5.575, 1.738, 23.394], [9.374, 9.777, 18.53], [0.346, 6.461, 20.146], [5.459, 7.296, 18.278], [2.871, 4.054, 14.286], [8.908, 6.887, 18.338], [3.818, 0.402, 23.227], [7.319, 0.402, 23.238], [5.574, 8.138, 23.813], [5.499, 4.616, 18.993], [3.819, 3.749, 21.204], [1.936, 1.988, 19.78], [3.785, 9.046, 20.527], [3.829, 9.324, 24.53], [0.311, 9.089, 20.481], [9.077, 1.734, 23.41], [9.473, 8.98, 16.555], [3.929, 5.734, 18.247], [3.803, 0.472, 19.448], [3.837, 5.697, 22.21], [3.791, 6.413, 20.244], [2.076, 1.738, 23.392], [0.392, 7.613, 16.702], [2.066, 7.231, 22.013], [7.313, 5.309, 15.145], [3.89, 1.222, 21.359], [2.073, 9.988, 18.89], [7.291, 6.6, 20.353], [2.07, 2.839, 21.688], [5.587, 4.71, 22.707], [7.602, 1.578, 17.49], [0.316, 0.4, 23.237], [5.567, 7.23, 22.007], [3.827, 6.883, 23.95], [0.447, 2.087, 17.68], [0.322, 9.32, 24.538], [5.501, 10.006, 19.05], [7.346, 0.551, 19.329], [7.316, 9.323, 24.538], [10.227, 4.732, 16.517], [2.086, 4.708, 22.708], [0.327, 6.879, 23.956], [7.384, 3.905, 20.909], [7.342, 5.694, 22.209], [7.304, 4.389, 17.101], [7.189, 9.542, 17.119], [9.08, 1.652, 19.735], [5.576, 9.803, 22.678], [9.165, 3.171, 17.094], [6.227, 9.487, 14.873], [0.289, 5.942, 17.993], [9.12, 8.007, 20.05], [5.59, 2.79, 21.513], [2.073, 8.133, 23.818], [4.246, 8.959, 16.621], [2.254, 7.11, 18.273], [0.321, 1.203, 21.433], [9.08, 7.227, 22.012], [9.07, 9.797, 22.692], [2.084, 8.054, 20.073], [4.033, 4.897, 15.224], [5.843, 8.318, 16.674], [5.71, 1.95, 19.519], [2.048, 4.521, 18.308], [5.54, 2.796, 17.592], [3.531, 1.909, 17.878], [7.648, 9.925, 12.546], [7.75, 2.263, 13.816], [4.315, 4.204, 16.81], [8.753, 8.644, 14.76], [2.03, 9.263, 14.574], [8.052, 0.815, 14.776], [0.329, 3.765, 21.231], [0.995, 0.126, 14.335], [6.774, 0.468, 15.975], [2.488, 8.181, 16.172], [5.456, 1.545, 16.028], [3.453, 6.372, 16.006], [0.003, 10.456, 15.809], [5.56, 4.919, 14.411], [8.14, 3.352, 15.142], [2.013, 2.765, 18.165], [9.254, 4.242, 18.831]]}, "structure_after_r2SCAN": {"cell_angstrom": [10.5, 10.5, 30.0], "elements": "Si O Si O O O O Si Si Si O Si Si O O O O O Si O O O Si Si O O Si O O Si Si O Si O O O O O Si O O Si O O O O O Si Si O O O O Si Si O O O O O O Si Si O O O O Si O Si O O O Hf Hf O Hf Hf O Hf Hf O O O O O O O O O Hf Hf Hf O O O O O O O Hf Hf Hf Hf O O O O Hf O O O Hf O O Hf O O O O O Hf O O O O O Hf O O O O Hf O Hf Hf Hf Hf O O O O O Hf Ge Ge O O Sc O O Ge O O O O O Ge Ge Sc O O O O O Ge O", "tags": "11111001000011011001110101010110000100111000010100101100000111001011101122211121121121111122211112121112121211111212221211212212111211111211122111111111111111111111111", "positions_angstrom": [[6.354, 6.994, 9.98], [0.164, 0.642, 12.691], [1.857, 4.514, 10.99], [3.664, 2.066, 12.814], [7.19, 0.489, 10.117], [4.228, 0.771, 6.409], [3.615, 0.023, 8.763], [10.138, 6.123, 10.489], [8.544, 1.323, 6.524], [1.654, 8.799, 7.029], [7.317, 7.693, 6.506], [6.32, 3.353, 6.561], [7.987, 6.54, 12.241], [7.447, 3.153, 10.287], [10.498, 6.438, 8.95], [6.802, 6.082, 11.245], [9.195, 7.166, 11.323], [3.289, 8.769, 6.86], [4.272, 9.977, 7.378], [6.546, 8.534, 10.459], [1.572, 3.442, 12.157], [8.467, 5.434, 13.288], [1.027, 1.058, 6.24], [6.013, 3.134, 9.575], [3.034, 5.487, 8.426], [4.972, 2.315, 10.5], [7.544, 6.204, 7.148], [1.034, 5.886, 11.257], [8.376, 9.32, 8.389], [5.003, 1.718, 12.009], [8.884, 3.253, 10.985], [3.107, 3.1, 7.535], [0.102, 6.146, 7.37], [7.594, 2.522, 5.976], [7.888, 10.376, 6.109], [10.014, 2.224, 10.477], [9.104, 5.886, 6.841], [1.35, 9.315, 8.57], [2.513, 3.007, 13.41], [9.716, 10.28, 10.33], [9.348, 4.726, 10.588], [2.081, 4.222, 8.07], [1.308, 1.248, 7.846], [0.946, 4.78, 7.063], [2.177, 1.953, 5.462], [1.673, 2.151, 14.478], [8.712, 1.345, 8.169], [6.563, 9.961, 11.194], [7.343, 9.203, 7.109], [6.665, 4.953, 6.568], [6.182, 2.421, 12.876], [1.139, 9.95, 5.982], [5.201, 10.608, 11.793], [4.098, 5.515, 9.631], [8.544, 0.18, 9.293], [5.803, 9.532, 7.501], [6.145, 2.661, 8.039], [0.892, 7.412, 6.72], [7.179, 6.339, 8.727], [8.881, 2.84, 12.555], [1.504, 3.831, 9.546], [0.167, 0.862, 11.09], [2.012, 0.276, 8.957], [4.918, 3.121, 5.724], [3.406, 4.987, 10.996], [10.025, 1.533, 5.88], [1.666, 0.721, 10.462], [7.437, 9.06, 13.809], [5.366, 4.584, 9.378], [3.613, 2.255, 6.235], [4.751, 6.978, 9.737], [7.225, 7.52, 13.316], [1.89, 10.52, 22.477], [8.896, 8.848, 23.607], [0.156, 6.412, 21.999], [7.272, 9.827, 20.198], [8.895, 3.519, 21.366], [0.158, 1.191, 19.272], [8.905, 5.422, 22.504], [6.988, 6.287, 18.279], [5.447, 8.866, 19.923], [7.146, 7.603, 23.735], [6.759, 7.156, 16.287], [7.161, 1.938, 21.186], [5.394, 2.456, 23.181], [9.109, 10.577, 18.477], [0.174, 7.174, 19.93], [5.389, 7.882, 18.136], [2.986, 4.395, 14.101], [8.833, 7.866, 18.077], [3.637, 1.121, 23.014], [7.138, 1.12, 23.026], [5.393, 8.857, 23.601], [5.304, 5.407, 18.872], [3.637, 4.47, 21.0], [1.796, 2.723, 19.585], [3.638, 9.738, 20.29], [3.648, 10.043, 24.317], [0.171, 9.795, 20.296], [8.896, 2.452, 23.197], [9.366, 9.514, 16.487], [3.676, 6.345, 18.068], [3.659, 1.141, 19.267], [3.656, 6.415, 21.997], [3.546, 7.102, 20.039], [1.895, 2.456, 23.179], [0.275, 8.116, 16.478], [1.885, 7.95, 21.8], [7.499, 5.59, 15.034], [3.684, 1.906, 21.152], [1.893, 10.702, 18.725], [7.155, 7.239, 20.1], [1.892, 3.567, 21.486], [5.406, 5.429, 22.494], [7.418, 2.041, 17.367], [0.135, 1.118, 23.024], [5.386, 7.949, 21.795], [3.646, 7.601, 23.738], [0.279, 2.753, 17.526], [0.142, 10.038, 24.326], [5.391, 10.699, 18.84], [7.206, 1.187, 19.259], [7.135, 10.041, 24.326], [9.594, 5.392, 16.361], [1.905, 5.426, 22.496], [0.146, 7.598, 23.744], [7.16, 4.5, 20.98], [7.161, 6.413, 21.997], [6.98, 4.625, 17.021], [7.072, 9.935, 16.913], [8.865, 2.622, 19.37], [5.395, 10.521, 22.465], [8.86, 3.716, 17.384], [6.097, 9.439, 14.67], [-0.031, 6.556, 17.786], [8.979, 8.745, 19.895], [5.419, 3.533, 21.323], [1.892, 8.852, 23.606], [4.162, 9.316, 16.44], [2.142, 7.805, 18.052], [0.074, 1.899, 21.188], [8.899, 7.945, 21.799], [8.89, 10.516, 22.48], [1.925, 8.732, 19.843], [4.034, 5.35, 15.064], [5.776, 8.71, 16.344], [5.518, 2.639, 19.336], [1.803, 5.174, 18.01], [5.379, 3.28, 17.365], [3.337, 2.499, 17.64], [7.591, 9.909, 12.454], [7.687, 2.521, 13.736], [4.168, 4.745, 16.709], [8.73, 8.944, 14.746], [1.941, 9.678, 14.41], [7.825, 1.009, 14.659], [0.154, 4.49, 21.018], [0.936, 0.559, 14.282], [6.655, 0.921, 15.957], [2.38, 8.602, 15.958], [5.273, 1.878, 15.898], [3.32, 6.81, 15.742], [-0.063, 10.958, 15.743], [5.648, 5.385, 14.432], [7.933, 3.59, 15.088], [1.863, 3.404, 17.933], [8.86, 5.276, 18.71]]}, "run_times": ["melt and quench of 2 cells with the learned potential PET-MAD, 64 runs (167 atoms): 2,068 to 11,118 s each on 4 vCPUs (AMD EPYC, Intel Xeon).", "r²SCAN relaxation, 128 runs (167 atoms): 99 to 1,210 s each on 16 vCPUs (AMD EPYC, Intel Xeon).", "HSE06 single point, 4 runs (167 atoms): 429 to 736 s each on 16 vCPUs (AMD EPYC)."]}